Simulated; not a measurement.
{"formula": "CdGeO3", "space_group": "R-3", "property": "pair of antisites", "of": {"defect": "Cd and Ge on each other's sites", "charge": 0}, "method": {"name": "r²SCAN supercell, relaxed in a fixed cell", "program": "dft", "known_error": "It wasn't checked against measurement; in our tests larger cells changed it by up to 0.52 eV, and may change it by more where the two atoms aren't neighbours or leave their sites."}, "notes": ["Two nearby atoms of unlike elements, from among Cd and Ge, were exchanged in a supercell of 80 atoms that repeats every 10.2 Å, and all atoms were relaxed in the fixed cell.", "Only the neutral defect was calculated, though in a crystal with a gap a charged one may cost less.", "The remaining notes are on the crystal's structure and ground state.", "The measured crystal that matches it was made under high pressure, and may be only metastable at normal pressure.", "A real form can lie above another if it is made at high pressure or temperature. DFT can also misrank two forms, as r²SCAN puts rutile above anatase, and hcp Co above bcc.", "The gap of an oxide of Zn, Cd, In or tetravalent Sn in r²SCAN is often half the real one."], "caution": "The crystal's structure or ground state is in some doubt; see the notes after the results.", "values": {"energy_to_exchange_two_nearby_atoms_eV": 3.05}, "structure": {"cell": {"a": 5.111, "c": 15.016}, "sites": [["Cd", "6c", 0, 0, 0.1336], ["Ge", "6c", 0, 0, 0.3405], ["O", "18f", 0.0103, 0.3933, 0.929]], "relaxed_in": "r²SCAN", "starting_structure": "a measured one from the Crystallography Open Database"}, "ground_state": {"method": "r²SCAN", "program": "dft", "energy_above_hull_meV_per_atom": 12, "magnetic_order": "none"}, "notes_on_the_results": {"notes": ["The cheapest pair is Cd–Ge (3.51 Å), whose exchange takes 3.05 eV.", "The mean distance to the atoms that were nearest to each site goes from 2.20 to 1.78 Å with Ge on Cd's site (3 O) and from 1.91 to 2.23 Å with Cd on Ge's site (6 O, which end at 2.15 to 2.37 Å). The distances that shorten by 0.4 Å or more, to under 3.6 Å, are 2 Ge–O from 2.20 to 1.76 Å, 1 Ge–O from 2.47 to 1.81 Å, 1 O–O from 3.30 to 2.73 Å, 3 O–O from 3.45 to 2.82 Å, 1 O–O from 3.30 to 2.86 Å, 2 O–O from 3.46 to 2.99 Å and 1 more, which may include new bonds. In all, 2 O move by 0.7 Å.", "The crystal's gap in r²SCAN is 2.31 eV, and the swap leaves 4.0 electrons in it, about 0.7 eV above the valence band. Further filled levels lie up to about 0.2 eV above the valence band.", "One Cd lies 6.3 Å away, about as far as the supercell reaches, yet its bond to one O, which is 4.4 Å from the defect, goes from 2.47 to 2.37 Å. So the distortion may be that of the defect and its copies together, and a lone one's may differ. A learned potential (PET-OMat) gave DFT its first guesses, and found no other low minimum by pushing the atoms around this pair, leaving aside any in which it goes back. Also relaxed: Cd–Ge (3.11 Å), 1.08 eV higher.", "The remaining notes are on the crystal's structure and ground state.", "Another structure of this formula, one from the Materials Project in space group I4_1/a, lies 7 meV per atom below the crystal."]}, "run_times": {"this_property": ["The learned potential PET-OMat, relaxations of a supercell with an antisite pair (80 atoms, 2 defect positions): 71 s on 16 vCPUs (AMD EPYC).", "r²SCAN relaxation in a fixed cell, 3 runs (80 atoms, 2×2×2 k-mesh, 5 steps): 25 to 49 s each on 16 vCPUs (AMD EPYC), summing to 1.8 min.", "r²SCAN single point, 5 runs (80 atoms): from 25 s (2×2×2 k-mesh, spin-polarised) to 60 s (25 k-points) on 16 vCPUs (AMD EPYC), summing to 3.5 min.", "r²SCAN single point, 2 runs (10 atoms): 8 s (200 k-points) and 12 s (4×4×4 k-mesh) on 4 vCPUs (AMD EPYC).", "Together these used 1.7 vCPU-hours.", "Its runs, timed or not, include those on the perfect crystal."]}}